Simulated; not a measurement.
{"formula": "Lu2MgSe4", "space_group": "Fd-3m", "property": "electric field gradients and quadrupole couplings", "method": {"name": "r²SCAN+rVV10", "program": "dft", "known_error": "In our tests on 74 crystals, 83 quadrupole couplings of various elements lay typically 10% from the measured ones, and within 25% four times in five, though small ones can be far off."}, "notes": ["The gradients are for atoms at rest. Vzz is the tensor's principal value of largest size. A coupling is the size of eQVzz/h, for the isotope's tabulated quadrupole moment Q (Stone, IAEA, INDC(NDS)-0833, 2021).", "Spin–orbit coupling is left out, which can move the gradients at and beside Lu. In our tests it moved some heavy elements' by next to nothing, and Bi's in Bi₂Se₃ by over half.", "The remaining notes are on the crystal's structure and ground state.", "The gap in r²SCAN+rVV10 is typically 20 to 30% too narrow, by our tests."], "caution": "The crystal's structure or ground state is in some doubt; see the notes after the results.", "values": {"sites": {"Lu": {"Vzz_1e21_V_per_m2": 1.6, "asymmetry": 0.0, "Vzz_axis": "along ⟨111⟩", "isotope": "175Lu", "quadrupole_coupling_size_MHz": 135, "highest_NQR_line_MHz": 28.9}, "Mg": {"Vzz_1e21_V_per_m2": 0.0}, "Se": {"Vzz_1e21_V_per_m2": 5.81, "asymmetry": 0.0}}}, "structure": {"origin_choice": 2, "cell": {"a": 11.406}, "sites": [["Lu", "16c", 0, 0, 0], ["Mg", "8b", 0.375, 0.375, 0.375], ["Se", "32e", 0.2447, 0.2447, 0.2447]], "relaxed_in": "r²SCAN+rVV10", "starting_structure": "a calculated one from the Materials Project"}, "ground_state": {"method": "r²SCAN+rVV10", "program": "dft", "energy_above_hull_meV_per_atom": 0, "magnetic_order": "none"}, "notes_on_the_results": {"notes": ["Among the atoms of Lu, Vzz lies along 4 different directions.", "The remaining notes are on the crystal's structure and ground state.", "Learned potentials relaxed some other structures of this formula and put them higher, and DFT didn't calculate them, so one may still be lower."]}, "run_times": {"this_property": ["r²SCAN+rVV10 single point with electric field gradients (14 atoms, 5×5×5 k-mesh): 24 s on 4 vCPUs (AMD EPYC)."]}}